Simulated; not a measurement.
{"formula": "UB2O6", "space_group": "C2/c", "property": "refractive index and optical absorption", "method": {"name": "r²SCAN+rVV10 by independent particles, moved to HSE06's gap, without excitons, local fields, phonons or spin–orbit coupling", "program": "dft", "known_error": "In our tests on 54 crystals with direct gaps over 1.2 eV, it missed the refractive index measured below the gap by 3% on average, while Abbe numbers were about a quarter too high, and absorption near the edge was often only half the measured."}, "notes": ["Local fields would lower the index and the absorption most for light polarised perpendicular to its layers. In our tests on four layered semiconductors, that index less the one within the layers was 0.2 to 0.6 too high, so a large birefringence may be half the real one, and a small one many times too small or of the wrong sign. With an empty 5f shell, the real absorption can begin far under HSE06's gap. UO₃'s begins about 1 eV under it (Wei et al., Chem. Sci. 16, 6744, 2025), and uranyl salts absorb from 2.5 eV (Skrodzki et al., Sci. Rep. 8, 11629, 2018), though our HSE06 gives UO₂F₂ a gap of 5.0 eV. If p, d or f levels of uranium form a band edge, spin–orbit coupling mixes them, which can brighten a weak or forbidden transition, though not one that parity forbids, and can shrink the spread between polarisations. r²SCAN+rVV10 misplaces the f levels of uranium, so the transitions from or to them are unreliable.", "The onsets share the error of HSE06's gap.", "The remaining notes are on the crystal's structure and ground state.", "Where empty 5f levels set the gap, that in r²SCAN+rVV10 can be far narrower than a hybrid functional's, and we haven't tested it against measurement.", "With spin–orbit coupling a gap in r²SCAN+rVV10 is usually too narrow, so it needn't be nearer the real one than the gap without."], "caution": "Some of these results are doubtful; see the notes after them.", "structure": {"cell": {"a": 12.511, "b": 4.169, "c": 10.215, "beta": 122.77}, "sites": [["U", "4e", 0, 0.2255, 0.25], ["B", "8f", 0.1998, 0.3682, 0.7511], ["O", "8f", 0.0913, 0.2307, 0.4565], ["O", "8f", 0.1046, 0.2586, 0.7608], ["O", "8f", 0.1994, 0.3021, 0.233]], "relaxed_in": "r²SCAN+rVV10", "starting_structure": "a measured one from the Crystallography Open Database"}, "values": {"refractive_index_at_long_wavelengths": 1.76, "electronic_permittivity": 3.1, "refractive_index_at_589_nm": 1.78, "refractive_index_at_589_nm_by_polarisation": {"along a": 1.74, "along b": 1.78, "perpendicular to the ab plane": 1.84}, "birefringence_at_long_wavelengths": 0.102, "birefringence_at_589_nm": 0.099, "abbe_number": 44, "onset_of_direct_absorption_at_1_per_μm_eV": 4.86, "onset_above_band_gap_eV": 0.08, "onset_of_direct_absorption_at_10_per_μm_eV": 5.37, "direct_absorption_at_589_nm_per_μm": 0, "efficiency_of_an_ideal_solar_cell_0.5_μm_thick_by_direct_absorption_percent": 0.0}, "ground_state": {"method": "r²SCAN+rVV10", "program": "dft", "energy_above_hull_meV_per_atom": 0, "magnetic_order": "none"}, "notes_on_the_results": {"notes": ["Every transition is moved up by 2.00 eV, which makes the least direct gap 4.78 eV, as in HSE06. That is also its band gap.", "The transition across r²SCAN+rVV10's least direct gap, at Γ, is forbidden or nearly so: its Kane energy 2|p|²/m is under 0.01 eV. No transition at that point up to 3.0 eV higher has a mean Kane energy of 1 eV.", "Some polarisation reaches 1 per μm at 4.84 eV, and at 6.16 eV all of them do, a spread of 1.33 eV. The first polarisation lies at 10° from a and the last perpendicular to the ab plane, 80° apart.", "Up to 12 eV, the mean ε₂, smoothed, has peaks of 1.9 at 5.7 eV, 1.4 at 8.1 eV and 3.1 at 9.4 eV.", "Spin–orbit coupling, which is left out, narrows the least direct gap by 0.35 eV, and may move the onsets by as much.", "A uranyl group also absorbs light from about 2.5 eV (Skrodzki et al., 2018, Sci. Rep. 8, 11629), by an excitation within the group, which a band gap leaves out."]}, "run_times": {"this_property": ["HSE06 single point with band energies (18 atoms, 54 k-points, bands at 5 k-points): 1.7 min on 16 vCPUs (AMD EPYC).", "r²SCAN+rVV10 single point with independent-particle optics, 2 runs (18 atoms, 80 k-points): 36 s (1 k-point for the optics, 52 empty bands) and 5.1 min (75 empty bands) on 4 vCPUs (AMD EPYC).", "Together these used 50 vCPU-minutes."]}}